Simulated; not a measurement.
{"material": "amorphous SiO₂/largely crystalline HfO₂ with an oxide layer of 50% Cs and 50% Te", "family": "dipole layers between amorphous silica and largely crystalline hafnia", "design": {"dopant": "Te", "codopant": "Cs", "share": 50}, "added_cations_1e14_per_cm2": {"Cs": 3.63, "Te": 3.63}, "method": "Learned potentials made this structure. NEP89 quenched the two films, and PET-MAD relaxed them, and then, with every mass set to 25 u, melted the middle of the stack at 5000 K, held it at 3200 K for 4.5 ps, cooled it to 1400 K in 9 ps and then to 100 K, and relaxed it. r²SCAN at 500 eV (PAW, Γ point, dipole correction) then relaxed it for up to 12 steps, towards 0.12 eV/Å. Atoms tagged 0 stayed where the potentials put them, and those tagged 2 moved as one body. The undoped stacks' and crystalline oxides' values were calculated beforehand in the DFT code, with the same PAW files. A threshold shift is the vacuum step of a blank, which is the same stack with a layer of HfO₂, less this stack's.", "check_against_measurements": "This method missed its check: for six elements, differences between mean shifts were 0.32 V off, where 0.25 was allowed and predicting no change gives 0.44. That supports a large change's direction, and not its size. The other quantities are unchecked. No measured shift was compared for Cs. No measured shift was compared for Te.", "limits": "There is no silicon channel, gate metal or fixed charge, and the layer was put at the interface by hand. The potentials have no explicit long-range electrostatics. PET-MAD's energies favour large dipoles more than r²SCAN's do, so it probably exaggerates differences between layers. The slab's free faces can set its gap. The melt's height is fixed by an assumed volume for each oxide, which the added thickness mostly repeats.", "note": "This is one small glass. Its step scatters from glass to glass by 0.6 to 1.2 V, depending on the layer, so only the mean of many is a prediction. A state's shares are as the DFT code divides it among the atoms, and another division would give other shares.", "zero_of_the_shifts": "The blank only adds HfO₂ to HfO₂, which should shift nothing, yet its vacuum step lies 0.26 ± 0.05 V from that of the stack with no layer, for an unknown cause. So the zero of these shifts is unsure by about that much, and those from the blank were mostly more negative than the measured ones.", "threshold_shift_of_all_cells_V": {"mean": -1.445, "standard_error": 0.093, "cells": 127, "mean_from_the_stack_with_no_layer": -1.183}, "r2SCAN": {"vacuum_step_hafnia_less_silica_eV": 0.395, "slab_gap_eV": 3.787, "highest_filled_state_shares": {"Si": 0.0, "O": 0.93, "Hf": 0.04, "Te": 0.03, "Cs": 0.0}, "lowest_empty_state_shares": {"Si": 0.26, "O": 0.67, "Hf": 0.0, "Te": 0.04, "Cs": 0.02}, "threshold_shift_V": -2.227, "largest_force_left_eV_per_angstrom": 0.059, "dopants": {"Cs": {"effective_coordination_number": 6.42, "oxygen_bond_angstrom": 3.173, "share_of_its_oxygens_on_Si": 0.5, "share_of_its_oxygens_on_Hf": 0.41}, "Te": {"effective_coordination_number": 2.92, "oxygen_bond_angstrom": 1.89, "share_of_its_oxygens_on_Si": 0.0, "share_of_its_oxygens_on_Hf": 0.6}}, "Si_O_Si_bridges": 47, "oxygens_on_one_Si": 2, "O_O_bonds": 0}, "structure_from_the_learned_potentials": {"cell_angstrom": [10.5, 10.5, 30.0], "elements": "Si O O O O Si O Si O O O O O O O O Si O O O O Si Si O Si Si Si Si O O O O O O O O O Si O O O Si Si O O O Si O Si Si Si Si O O Si O O O O O O O Si Si O O Si Si O Si O O Hf O O O Hf O O Hf O Hf Hf Hf O O O Hf Hf Hf O O O O O O O O O O O Hf O Hf Hf O O O Hf Hf O Hf O Hf O O O O O Hf Hf O O O O O Hf O O O O Hf Hf O Hf O O O O O O O Hf Hf O Te O O Te Cs O Cs Cs Te Cs O O O Te O O O", "tags": "111110011001101000000000011101110111111111001001100110110110101100000001212111111121211212121212122122221121111111212222212221112212211122221222111111111111111111", "positions_angstrom": [[1.474, 9.554, 11.282], [6.115, 3.697, 11.101], [8.105, 10.334, 12.823], [1.9, 7.981, 11.106], [4.024, 0.15, 10.117], [8.188, 0.898, 6.672], [1.486, 5.811, 5.023], [3.525, 0.991, 11.378], [9.958, 7.082, 10.179], [5.612, 6.841, 7.02], [10.018, 4.666, 8.282], [8.441, 3.409, 9.88], [0.223, 6.085, 12.153], [2.063, 1.444, 7.643], [8.66, 9.419, 10.279], [3.98, 1.221, 5.694], [5.26, 0.381, 6.265], [0.76, 6.857, 7.338], [5.217, 0.581, 7.866], [10.128, 4.132, 5.776], [8.543, 2.496, 6.999], [6.962, 6.324, 7.818], [1.515, 7.2, 5.932], [6.756, 0.891, 5.86], [4.861, 9.972, 8.974], [0.969, 6.684, 10.778], [9.76, 2.598, 10.423], [8.47, 1.45, 13.114], [9.312, 0.175, 5.698], [2.632, 2.26, 10.931], [8.062, 5.476, 11.437], [2.806, 4.859, 11.831], [3.102, 7.544, 6.146], [0.062, 9.621, 12.059], [4.827, 1.495, 12.162], [2.585, 10.387, 12.168], [6.22, 9.358, 9.61], [1.896, 3.481, 11.727], [1.439, 10.268, 9.839], [10.376, 1.7, 9.205], [6.677, 5.447, 9.2], [5.705, 2.847, 12.449], [1.259, 4.335, 5.736], [4.125, 8.691, 8.281], [1.611, 5.764, 9.61], [7.865, 5.227, 6.953], [2.407, 1.551, 6.013], [8.613, 7.833, 12.368], [9.242, 6.559, 11.573], [0.943, 5.465, 8.16], [9.067, 4.085, 7.031], [7.718, 9.184, 8.99], [7.06, 2.311, 13.133], [0.387, 9.993, 7.562], [8.963, 9.365, 11.862], [9.257, 1.655, 14.454], [1.448, 0.438, 5.317], [9.251, 1.75, 11.689], [4.761, 3.813, 13.325], [7.754, 7.709, 8.251], [0.435, 3.564, 11.037], [8.077, 10.421, 8.017], [7.322, 4.483, 10.361], [3.255, 4.487, 13.466], [0.643, 8.482, 5.38], [5.111, 9.277, 5.941], [0.287, 9.986, 5.939], [4.492, 8.036, 6.824], [2.027, 2.975, 5.279], [0.948, 0.635, 8.563], [1.867, 4.512, 7.24], [2.089, 3.231, 13.364], [8.474, 9.685, 23.438], [8.832, 4.429, 19.287], [4.593, 9.678, 24.924], [2.82, 2.688, 17.366], [10.182, 0.892, 20.782], [7.62, 2.453, 17.394], [8.761, 2.711, 21.28], [2.348, 6.022, 19.505], [1.071, 8.101, 15.25], [4.855, 7.932, 20.81], [0.639, 0.923, 24.535], [2.379, 9.842, 19.457], [7.358, 0.936, 23.155], [3.325, 7.902, 19.413], [8.781, 7.92, 19.238], [5.89, 0.931, 24.549], [7.42, 6.172, 19.468], [3.231, 6.169, 23.444], [3.496, 9.715, 21.282], [1.784, 9.671, 24.963], [6.018, 6.2, 21.015], [4.593, 6.172, 24.926], [3.493, 6.12, 21.299], [1.785, 6.168, 24.963], [1.779, 6.5, 17.584], [7.038, 6.184, 24.977], [1.788, 2.67, 24.962], [0.738, 6.367, 20.678], [4.643, 4.428, 22.961], [0.641, 7.921, 24.54], [4.639, 0.926, 22.963], [0.64, 4.421, 24.539], [2.237, 2.668, 19.636], [6.026, 9.654, 21.061], [4.596, 2.68, 24.918], [1.115, 1.009, 19.257], [7.533, 2.664, 19.611], [9.925, 7.914, 20.863], [7.227, 6.022, 17.369], [4.962, 0.922, 20.882], [3.646, 4.429, 19.311], [10.141, 4.429, 20.778], [9.886, 0.935, 22.951], [3.49, 2.689, 21.288], [9.89, 7.93, 22.956], [4.643, 7.92, 22.966], [9.843, 9.684, 24.909], [5.89, 4.431, 24.551], [8.476, 6.184, 23.444], [2.055, 9.357, 17.523], [7.361, 7.932, 23.158], [7.039, 2.682, 24.971], [7.036, 9.682, 24.968], [6.323, 0.956, 19.34], [4.965, 4.426, 20.878], [6.056, 2.674, 21.13], [2.112, 0.921, 23.147], [9.844, 6.179, 24.917], [0.753, 2.667, 21.09], [8.474, 2.685, 23.44], [3.229, 9.672, 23.446], [8.728, 9.66, 21.287], [7.437, 9.692, 19.518], [0.742, 9.452, 20.619], [9.888, 4.433, 22.955], [2.116, 7.92, 23.154], [7.361, 4.438, 23.16], [2.112, 4.42, 23.149], [1.099, 4.33, 19.265], [9.846, 2.681, 24.911], [5.892, 7.928, 24.553], [3.229, 2.672, 23.441], [3.645, 0.96, 19.331], [4.676, 2.763, 17.571], [7.423, 9.988, 17.372], [6.231, 7.95, 19.243], [2.451, 7.837, 16.403], [1.502, 0.79, 15.16], [8.821, 0.917, 19.386], [8.771, 7.995, 15.603], [10.249, 4.16, 16.511], [7.172, 1.007, 16.289], [5.063, 7.197, 12.24], [5.227, 4.046, 16.211], [5.189, 1.277, 16.384], [3.194, 5.629, 14.515], [5.6, 5.984, 16.369], [8.723, 6.163, 21.275], [6.368, 6.334, 14.757], [6.329, 4.377, 19.319]]}, "structure_after_r2SCAN": {"cell_angstrom": [10.5, 10.5, 30.0], "elements": "Si O O O O Si O Si O O O O O O O O Si O O O O Si Si O Si Si Si Si O O O O O O O O O Si O O O Si Si O O O Si O Si Si Si Si O O Si O O O O O O O Si Si O O Si Si O Si O O Hf O O O Hf O O Hf O Hf Hf Hf O O O Hf Hf Hf O O O O O O O O O O O Hf O Hf Hf O O O Hf Hf O Hf O Hf O O O O O Hf Hf O O O O O Hf O O O O Hf Hf O Hf O O O O O O O Hf Hf O Te O O Te Cs O Cs Cs Te Cs O O O Te O O O", "tags": "111110011001101000000000011101110111111111001001100110110110101100000001212111111121211212121212122122221121111111212222212221112212211122221222111111111111111111", "positions_angstrom": [[1.434, 9.531, 11.286], [6.084, 3.638, 11.011], [8.03, 10.309, 12.738], [1.854, 7.961, 11.091], [3.984, 0.137, 10.086], [8.188, 0.898, 6.672], [1.486, 5.811, 5.023], [3.49, 0.965, 11.36], [9.93, 7.028, 10.171], [5.612, 6.841, 7.02], [10.018, 4.666, 8.282], [8.419, 3.413, 9.809], [0.187, 6.042, 12.152], [2.063, 1.444, 7.643], [8.682, 9.382, 10.254], [3.98, 1.221, 5.694], [5.26, 0.381, 6.265], [0.76, 6.857, 7.338], [5.217, 0.581, 7.866], [10.128, 4.132, 5.776], [8.543, 2.496, 6.999], [6.962, 6.324, 7.818], [1.515, 7.2, 5.932], [6.756, 0.891, 5.86], [4.861, 9.972, 8.974], [0.94, 6.647, 10.788], [9.724, 2.588, 10.36], [8.436, 1.416, 13.009], [9.312, 0.175, 5.698], [2.59, 2.226, 10.905], [8.037, 5.423, 11.429], [2.736, 4.834, 11.792], [3.102, 7.544, 6.146], [0.026, 9.601, 12.067], [4.809, 1.45, 12.124], [2.568, 10.351, 12.15], [6.225, 9.373, 9.605], [1.848, 3.443, 11.705], [1.395, 10.266, 9.848], [10.368, 1.718, 9.136], [6.665, 5.45, 9.184], [5.68, 2.814, 12.378], [1.259, 4.335, 5.736], [4.125, 8.691, 8.281], [1.604, 5.758, 9.604], [7.865, 5.227, 6.953], [2.407, 1.551, 6.013], [8.578, 7.797, 12.342], [9.208, 6.514, 11.568], [0.943, 5.465, 8.16], [9.067, 4.085, 7.031], [7.72, 9.181, 8.988], [7.046, 2.303, 13.052], [0.387, 9.993, 7.562], [8.935, 9.324, 11.847], [9.271, 1.612, 14.31], [1.448, 0.438, 5.317], [9.191, 1.689, 11.568], [4.724, 3.79, 13.211], [7.754, 7.709, 8.251], [0.391, 3.537, 11.01], [8.077, 10.421, 8.017], [7.292, 4.462, 10.331], [3.227, 4.442, 13.405], [0.643, 8.482, 5.38], [5.111, 9.277, 5.941], [0.287, 9.986, 5.939], [4.492, 8.036, 6.824], [2.027, 2.975, 5.279], [0.948, 0.635, 8.563], [1.867, 4.512, 7.24], [2.067, 3.19, 13.332], [8.363, 9.315, 23.102], [8.728, 4.048, 18.987], [4.482, 9.308, 24.588], [2.746, 2.372, 17.007], [10.061, 0.535, 20.448], [7.48, 2.096, 17.103], [8.667, 2.323, 20.944], [2.24, 5.667, 19.13], [1.191, 7.868, 14.818], [4.736, 7.558, 20.476], [0.528, 0.554, 24.199], [2.259, 9.481, 19.135], [7.248, 0.566, 22.818], [3.223, 7.545, 19.056], [8.681, 7.565, 18.913], [5.78, 0.561, 24.212], [7.333, 5.802, 19.216], [3.12, 5.799, 23.108], [3.383, 9.347, 20.937], [1.673, 9.301, 24.626], [5.91, 5.837, 20.726], [4.482, 5.803, 24.589], [3.37, 5.75, 20.935], [1.675, 5.798, 24.626], [1.665, 6.182, 17.196], [6.928, 5.815, 24.64], [1.678, 2.3, 24.625], [0.63, 6.021, 20.296], [4.532, 4.059, 22.624], [0.531, 7.552, 24.203], [4.529, 0.556, 22.627], [0.53, 4.051, 24.202], [2.118, 2.304, 19.301], [5.907, 9.278, 20.731], [4.486, 2.311, 24.581], [0.994, 0.652, 18.915], [7.416, 2.295, 19.31], [9.832, 7.564, 20.54], [7.249, 5.62, 17.094], [4.837, 0.558, 20.548], [3.551, 4.08, 18.94], [10.052, 4.071, 20.45], [9.775, 0.566, 22.615], [3.38, 2.332, 20.936], [9.78, 7.56, 22.619], [4.533, 7.551, 22.63], [9.733, 9.315, 24.573], [5.779, 4.061, 24.214], [8.366, 5.815, 23.108], [1.877, 8.99, 17.213], [7.251, 7.563, 22.822], [6.928, 2.312, 24.634], [6.925, 9.312, 24.631], [6.207, 0.585, 19.027], [4.843, 4.069, 20.548], [5.942, 2.313, 20.802], [2.002, 0.551, 22.811], [9.734, 5.809, 24.581], [0.653, 2.309, 20.751], [8.364, 2.316, 23.103], [3.118, 9.302, 23.109], [8.614, 9.298, 20.95], [7.313, 9.322, 19.217], [0.63, 9.1, 20.292], [9.777, 4.063, 22.618], [2.006, 7.55, 22.818], [7.25, 4.068, 22.823], [2.002, 4.051, 22.812], [0.996, 3.973, 18.922], [9.736, 2.311, 24.575], [5.781, 7.558, 24.216], [3.118, 2.303, 23.104], [3.526, 0.593, 18.983], [4.58, 2.461, 17.257], [7.238, 9.619, 17.051], [6.122, 7.558, 18.916], [2.441, 7.531, 16.091], [1.393, 0.559, 15.075], [8.708, 0.539, 19.042], [8.972, 7.65, 15.703], [10.002, 3.878, 16.229], [7.043, 0.66, 16.014], [4.972, 7.353, 12.431], [5.162, 3.776, 15.952], [5.1, 0.99, 16.03], [3.215, 5.589, 14.449], [5.601, 5.692, 16.187], [8.628, 5.801, 20.941], [6.341, 6.102, 14.582], [6.222, 4.03, 19.005]]}, "run_times": ["melt and quench of 2 cells with the learned potential PET-MAD, 64 runs (162 atoms): 2,031 to 5,428 s each on 4 vCPUs (AMD EPYC, Intel Xeon).", "r²SCAN relaxation, 127 runs (162 atoms): 138 to 1,164 s each on 16 vCPUs (AMD EPYC, Intel Xeon).", "HSE06 single point, 4 runs (162 atoms): 661 to 1,314 s each on 16 vCPUs (AMD EPYC, Intel Xeon)."]}